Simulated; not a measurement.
{"formula": "Sr2Sb2Te", "space_group": "I4/mmm", "property": "Bader charges", "method": {"name": "r²SCAN+rVV10, with Bader's analysis of the density", "program": "our DFT code", "known_error": "In our tests on over 100 crystals, our DFT code's and VASP's mean charges of an element differed by 0.01 e in the median, and by about 0.3 e at most, in perchlorates, where our DFT code's match a calculation with all the electrons."}, "notes": ["A Bader charge is not an oxidation state: in a salt it's usually smaller, and in an alloy it also counts how the atoms share the space.", "Our own script averages the atoms' charges, and gives any maximum of the density on a bond between two like atoms of a non-metal or metalloid to those atoms.", "Electrons between the atoms, as in an electride, count as an atom's unless the density has a maximum there.", "The values leave out spin–orbit coupling."], "values": {"mean_charges_e": {"Sr": 1.41, "Sb": -0.67, "Te": -1.49}, "mean_basin_volumes_Å3": {"Sr": 21.0, "Sb": 35.9, "Te": 51.9}}, "structure": {"cell": {"a": 4.311, "c": 17.824}, "sites": [["Sr", "4e", 0, 0, 0.3971], ["Sb", "4d", 0, 0.5, 0.25], ["Te", "2a", 0, 0, 0]], "relaxed_in": "r²SCAN+rVV10", "starting_structure": "a calculated one from the Alexandria database"}, "ground_state": {"method": "r²SCAN+rVV10", "program": "our DFT code", "energy_above_hull_meV_per_atom": 95, "magnetic_order": "none"}, "run_times": {"this_property": ["Our DFT code, r²SCAN+rVV10 single point with Bader charges (5 atoms, 512 k-points): 17 s on 4 vCPUs (AMD EPYC)."]}}